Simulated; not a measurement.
{"formula": "Cd(H2PO3)2·H2O", "space_group": "P-1", "property": "Seebeck coefficient against doping and temperature", "of": {"carriers": "electrons"}, "method": {"name": "Boltzmann equation at a constant relaxation time, on r²SCAN's bands with spin–orbit coupling and without rVV10", "program": "The DFT code and BoltzTraP2 26.3.1", "known_error": "In our only tests with gaps over 1 eV in r²SCAN, on three oxides and TiCoSb, whose gaps reach 2.2 eV, it fell short of all 14 measured coefficients, typically by a third."}, "notes": ["BoltzTraP2 interpolated the bands from 249 k-points that symmetry leaves distinct, and misses further points near the edges by about 1 meV.", "Each mass is that of one parabolic band with as many electrons and the same conductivity or Seebeck coefficient.", "The values without an axis are for grains of all orientations side by side. In so low a symmetry the axes are the conductivity's principal ones, which are found anew at each doping and temperature.", "While one sign of carrier conducts, the coefficient depends on how the relaxation time changes with energy, and not on its length. The second set of values has scattering in proportion to the density of states, which in doped crystals missed measurements by more, nearly always falling short, and sometimes had the wrong sign.", "The highest power factor is sought among the dopings of 10¹⁷ to 10²¹ per cm³ that give the coefficient the carriers' own sign, and leave the Fermi level within 0.5 eV of the gap.", "Doping only moves the Fermi level in the static crystal's bands, which is crude at 10²¹ per cm³. Phonon drag and polarons are left out, and whether the crystal can be so doped or so heated isn't calculated.", "The remaining notes are on the crystal's structure and ground state.", "The gap in r²SCAN+rVV10 is typically 20 to 30% too narrow, by our tests."], "values": {"net_doping_per_cm3": [1e+18, 1e+19, 1e+20, 1e+21], "seebeck_coefficient_microvolt_per_K": {"300 K": [-610, -412, -218, -51], "600 K": [-676, -478, -280, -89], "900 K": [-708, -510, -311, -113]}, "seebeck_coefficient_with_scattering_by_density_of_states_microvolt_per_K": {"300 K": [-575, -378, -193, -43], "600 K": [-657, -459, -263, -79], "900 K": [-694, -495, -298, -104]}, "seebeck_coefficient_by_axis_microvolt_per_K": {"best conducting": {"300 K": [-612, -414, -220, -54], "600 K": [-680, -482, -284, -96], "900 K": [-714, -516, -318, -121]}, "second": {"300 K": [-611, -413, -219, -47], "600 K": [-673, -474, -276, -78], "900 K": [-699, -501, -302, -98]}, "third": {"300 K": [-595, -397, -204, -48], "600 K": [-665, -467, -270, -84], "900 K": [-699, -500, -302, -106]}}, "conductivity_over_relaxation_time_1e18_per_ohm_m_s": {"300 K": [0.019, 0.19, 1.9, 17], "600 K": [0.018, 0.18, 1.8, 16], "900 K": [0.016, 0.16, 1.6, 15]}, "conductivity_over_relaxation_time_by_axis_1e18_per_ohm_m_s": {"best conducting": {"300 K": [0.032, 0.32, 3.2, 30], "600 K": [0.031, 0.31, 3.1, 29], "900 K": [0.029, 0.29, 2.9, 27]}, "second": {"300 K": [0.019, 0.19, 1.9, 17], "600 K": [0.017, 0.17, 1.7, 15], "900 K": [0.016, 0.16, 1.5, 13]}, "third": {"300 K": [0.006, 0.059, 0.56, 4.3], "600 K": [0.005, 0.05, 0.49, 4.0], "900 K": [0.0044, 0.044, 0.43, 3.7]}}, "fermi_level_above_the_conduction_band_bottom_eV": {"300 K": [-0.12, -0.06, 0.01, 0.15], "600 K": [-0.29, -0.17, -0.05, 0.14], "900 K": [-0.48, -0.3, -0.12, 0.12]}, "conductivity_mass_in_electron_masses": {"300 K": [1.5, 1.5, 1.5, 1.7], "600 K": [1.6, 1.6, 1.6, 1.8], "900 K": [1.7, 1.7, 1.7, 1.9]}, "seebeck_mass_in_electron_masses": {"300 K": [2.5, 2.5, 2.4, 1.7], "600 K": [2.1, 2.1, 2.0, 1.6], "900 K": [1.8, 1.8, 1.7, 1.4]}, "highest_power_factor_over_relaxation_time_1e10_W_per_m_K2_s": {"300 K": 9.7, "600 K": 18, "900 K": 23}, "doping_at_that_power_factor_per_cm3": {"300 K": 2e+20, "600 K": 4e+20, "900 K": 4e+20}, "seebeck_coefficient_at_that_power_factor_microvolt_per_K": {"300 K": -159, "600 K": -173, "900 K": -182}, "gap_of_these_bands_eV": 5.82}, "structure": {"cell": {"a": 6.739, "b": 7.369, "c": 7.902, "alpha": 113.59, "beta": 111, "gamma": 94.9}, "sites": [["Cd", "2i", 0.0706, 0.2651, 0.3712], ["H", "2i", 0.1368, 0.8435, 0.0646], ["H", "2i", 0.1357, 0.4377, 0.9404], ["H", "2i", 0.31, 0.7698, 0.9758], ["H", "2i", 0.3714, 0.9501, 0.5994], ["H", "2i", 0.3944, 0.2551, 0.1264], ["H", "2i", 0.4841, 0.3104, 0.6987], ["P", "2i", 0.188, 0.2582, 0.8401], ["P", "2i", 0.3888, 0.7477, 0.5311], ["O", "2i", -0.0018, 0.0799, 0.7678], ["O", "2i", 0.1577, 0.7758, 0.9397], ["O", "2i", 0.1908, 0.6217, 0.5213], ["O", "2i", 0.2508, 0.2716, 0.6788], ["O", "2i", 0.3686, 0.6744, 0.3094], ["O", "2i", 0.3888, 0.2529, 0.3262], ["O", "2i", 0.4083, 0.2571, 0.0043]], "relaxed_in": "r²SCAN+rVV10", "starting_structure": "a measured one from the Crystallography Open Database"}, "ground_state": {"method": "r²SCAN+rVV10", "program": "dft", "energy_above_hull_meV_per_atom": 9, "magnetic_order": "none"}, "notes_on_the_results": {"notes": ["The bands have a gap of 5.82 eV, against a gap of 5.82 eV without spin–orbit coupling.", "Within 0.3 eV of their bottom, the conduction bands have minima at a point near k = (0.05, −0.27, 0.15) (2 valleys). Here k is in the reciprocal axes of the conventional cell. Valleys with a barrier of under 15 meV between them count as one."]}, "run_times": {"this_property": ["r²SCAN single point, 2 runs (32 atoms): 7 s (36 k-points) and 15 s (150 k-points) on 16 vCPUs (AMD EPYC).", "r²SCAN single point with band energies, 3 runs (32 atoms, 36 k-points): from 11 s (bands at 53 k-points) to 18 s (bands at 125 k-points) on 16 vCPUs (AMD EPYC), summing to 41 s.", "r²SCAN+SOC single point with band energies, 2 runs (32 atoms, 36 k-points): 41 s (bands at 76 k-points) and 1.8 min (bands at 213 k-points) on 16 vCPUs (AMD EPYC).", "BoltzTraP2, band interpolation and Boltzmann transport (32 atoms, 16 bands, 249 irreducible k-points): 5 s on 4 vCPUs (Intel Xeon).", "BoltzTraP2, band interpolation and search for valleys (32 atoms, 16 bands, 249 irreducible k-points): 2 s on 4 vCPUs (Intel Xeon).", "Together these used 58 vCPU-minutes."]}}